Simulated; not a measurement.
{"step": "Ni(CH3CH(CH3)NC(CH3)NC(CH3)CH3)(iPr-amd)* → Ni(iPr-amd)* + CH3CH(CH3)NC(CH3)NC(CH3)CH3*", "abbreviations": {"iPr-amd": "N,N'-diisopropylacetamidinate, C8H17N2"}, "face": "δ-Ni₂Si(100)", "about": "Part of a network of reactions for the thermal atomic layer deposition of Ni2Si on itself. The slab was cut from the crystal at rev-vdW-DF2's lattice (a = 5.016, b = 3.715, c = 7.040 Å), and is 6.9 Å thick, with its lowest 44% of atoms held and Ni outermost. In rev-vdW-DF2 it had the lowest surface energy, by only 1 to 3%, of 57 endings of 9 low-index faces that aren't polar, each in its smallest cell, at chemical potentials midway between those of the film's equilibria with its two neighbouring solids. In rev-vdW-DF2's tests of this slab with Cl, CO and an adatom, a finer k-mesh than the energies' moved an energy of adsorption by up to 0.007 eV (0.5%), a wider cell (where the site was the same) by 0.009 eV (0.7%), and more held layers by 0.07 eV (5.0%), where the percentages are of those energies' mean size. The film is taken to be this form of the crystal, though it may grow in another, or be amorphous.", "method": "Plane-wave PAW DFT in our DFT code. rev-vdW-DF2 made the structures and vibrations, from starts that learned potentials proposed, and r²SCAN+rVV10, optB88-vdW and RPBE are single points on those structures. optB88-vdW is close kin to rev-vdW-DF2, so their agreement shows little, and RPBE has no dispersion, so it binds large fragments too weakly. A star marks what is adsorbed. Each fragment is alone in its cell on a clean face, where a film that grows is crowded and rough. Energies are electronic, with no zero-point energy unless they say so. The slab is Ni72Si36, with its lowest 48 atoms held, in a cell of 1.57 nm² by 25 Å, with a dipole correction. Its k-mesh is 2×2 shifted for structures and 2×2 shifted for energies, which are extrapolated from a Gaussian smearing of 0.2 eV. Each energy had a search for lower electronic states. rev-vdW-DF2's also tested for a magnet, and the other methods have spin only where it found one. Wavenumbers are with the slab held still, so by the reduced mass the stretch of a bond to one of its atoms is too low, by up to about half where that atom is much the lighter. Reactants and products are each at their lowest found, and apart, from runs that aren't among those timed here. Atoms count as bonded within 1.22 times the sum of their covalent radii plus 0.1 Å, and hollows of different stacking aren't told apart.", "search": "The learned potential PET-MAD began 32 scans, and refined the lowest, which it also tried at 24 other places. Another learned potential climbed from 32 copies of the lowest tops. DFT tried 3 of the lowest paths, and a lower one may exist. Moves between sites and conformers are taken to be faster than the step. One calculator jumped between all these structures, which is the likely cause of any warning on its trajectory's energy.", "known_errors": ["Against 15 barriers of small molecules on Ru, Rh, Ir and NiAl, derived from measurements (three are those of functionals that match molecular beams, one of them RPBE), the mean absolute error was 0.41 eV (46% of the mean size) in rev-vdW-DF2, 0.50 (55%) in r²SCAN+rVV10, 0.35 (39%) in optB88-vdW and 0.16 (18%) in RPBE. On average rev-vdW-DF2 put the 7 from the gas 0.56 eV (77%) too low, the 5 splittings on the surface 0.29 eV (31%) too low and the 3 recombinations 0.28 eV (22%) too high. In rev-vdW-DF2, 29 differences between them of over 0.2 eV (0.87 on average) were 58% off, and 86% had the right sign. So rev-vdW-DF2 missed our pass mark (0.2 eV and 25%, with differences under 50% off and 85% right in sign). RPBE met it. Trends between faces are barely tested. No measured case had a halogen, a precursor or a large ligand, or was on Mo or a silicide.", "In all 26 whole reactions that were checked against tabulated enthalpies (of metal halides, carbonyls and RuO₄), all four methods put the way from the gaseous precursor to the film too far uphill, by a mean 1.6 to 1.9 eV a molecule (47% to 57% of the mean size). Their spread doesn't show this error, and how it's shared among the steps is unknown.", "A random 162 steps were searched again on PET-MAD alone, about three times as hard and from another seed. In rev-vdW-DF2 its top was over 0.1 eV lower (about 14% of a typical barrier) in 24, and that much higher in 11. Only 10 of the lower ones were converged saddles that lead to the products, and those were at most 0.5 eV lower.", "As a test of the program alone, VASP made r²SCAN+rVV10 single points on the same structures for 1099 steps of smaller fragments without spin. Its barriers differed from our DFT code's by a mean 0.004 eV (0.6% of their mean size), and by at most 0.03."], "outcome": "The top is a saddle that was converged on DFT's forces, with a negative curvature along its mode. DFT relaxations from its two sides gave the structures before and after it. Those could stop at 0.05 eV/Å, so either may be a shelf and no true minimum.", "top_above_the_reactants_eV": {"rev-vdW-DF2": 0.17, "r²SCAN+rVV10": 0.12, "optB88-vdW": 0.19, "RPBE": 0.1, "range": "0.09 eV, 62% of their mean size (0.07 eV without RPBE)"}, "reaction_energy_eV": {"rev-vdW-DF2": -0.89, "r²SCAN+rVV10": -0.98, "optB88-vdW": -0.82, "RPBE": -1.27, "range": "0.45 eV, 45% of their mean size (0.16 eV without RPBE)", "signs": "agree"}, "rates": {"about": "By transition-state theory, at kT/h over the highest in free energy of the top and the two sides, with no tunnelling, diffusion or count of equivalent paths. Where two fragments meet, a constant is per site, and is to be multiplied by both coverages. The adsorbate's atoms vibrate harmonically on a rigid slab, with imaginary modes and those under 50 cm⁻¹ raised to that, which understates the entropy of what is loosely bound.", "°C": [200, 300, 400], "forward": {"rev-vdW-DF2_zero_point_change_to_the_top_eV": -0.02, "rev-vdW-DF2_prefactor_over_the_top_at_300_°C_per_s": "5.5e+12", "log10_rate_constant_per_s": {"rev-vdW-DF2": [11.1, 11.4, 11.7], "r²SCAN+rVV10": [11.6, 11.8, 12.0], "optB88-vdW": [10.9, 11.3, 11.5], "RPBE": [11.9, 12.0, 12.2], "range": [1.0, 0.7, 0.7], "range_without_RPBE": [0.7, 0.5, 0.5]}}, "backward": {"rev-vdW-DF2_zero_point_change_to_the_top_eV": 0.01, "rev-vdW-DF2_prefactor_over_the_top_at_300_°C_per_s": "6.4e+11", "log10_rate_constant_per_s": {"rev-vdW-DF2": [0.4, 2.4, 3.8], "r²SCAN+rVV10": [-0.1, 2.0, 3.4], "optB88-vdW": [1.0, 2.8, 4.2], "RPBE": [-2.9, -0.4, 1.4], "range": [3.9, 3.2, 2.8], "range_without_RPBE": [1.1, 0.8, 0.8]}}}, "in_rev-vdW-DF2": {"apart": {"Ni(CH3CH(CH3)NC(CH3)NC(CH3)CH3)(iPr-amd)*": "Ni to 3 Ni and 2 Si; C to 1 Ni; N to 1 Ni (×4)", "Ni(iPr-amd)*": "Ni to 4 Ni and 3 Si; N to 1 Ni and 1 Si", "CH3CH(CH3)NC(CH3)NC(CH3)CH3*": "C to 1 Ni; N to 1 Ni (×2)"}, "along_the_path": {"before": {"eV_against_the_top_on_the_structures_mesh": -0.12, "parting_Ni1–N11_Å": 1.92, "bonded": "Ni to 2 Ni and 1 Si; C to 1 Ni; N to 1 Ni (×4)"}, "top": {"eV_against_the_top_on_the_structures_mesh": 0.0, "parting_Ni1–N11_Å": 2.2, "bonded": "Ni to 2 Ni and 2 Si; C to 1 Ni; N to 1 Ni (×4)"}, "after": {"eV_against_the_top_on_the_structures_mesh": -0.39, "parting_Ni1–N11_Å": 3.52, "bonded": "Ni to 4 Ni and 2 Si; C to 1 Ni; N to 1 Ni (×4)"}}, "at_the_top": {"bonds_to_the_slab_Å": {"Ni1–Si(s)": [2.16, 2.69], "Ni1–Ni(s)": [2.55, 2.7], "C6–Ni(s)": [1.98], "N11–Ni(s)": [2.0], "N17–Ni(s)": [1.91], "N33–Ni(s)": [1.94], "N44–Ni(s)": [2.04]}, "own_bonds_Å": {"C2–C6": 1.51, "C6–C7": 1.52, "Ni1–N11": 2.2, "C6–N11": 1.41, "N11–C12": 1.41, "C12–C13": 1.51, "C12–N17": 1.3, "N17–C18": 1.49, "C18–C20": 1.53, "C18–C24": 1.53, "C28–C32": 1.51, "Ni1–N33": 2.08, "C32–N33": 1.41, "N33–C34": 1.52, "C34–C36": 1.53, "C34–C40": 1.53, "C32–N44": 1.31, "N44–C45": 1.49, "C45–C47": 1.52, "C45–C51": 1.53}, "bader_charge_e": -0.63, "bader_charges_e": {"Ni1": 0.2, "C2": 0.02, "C6": 0.29, "C7": 0.01, "N11": -1.06, "C12": 0.97, "C13": 0.02, "N17": -1.11, "C18": 0.31, "C20": 0.02, "C24": 0.02, "C28": -0.0, "C32": 0.94, "N33": -0.99, "C34": 0.31, "C36": 0.01, "C40": 0.02, "N44": -1.08, "C45": 0.33, "C47": 0.02, "C51": -0.02}, "work_function_eV": {"clean": 4.96, "with_it": 3.37}, "d_band_centre_of_the_bonded_atoms_when_clean_eV": -1.51, "largest_move_of_a_slab_atom_Å": 0.42, "wavenumbers_cm-1": "43i 34 52 62 69 70 82 98 112 121 122 132 139 146 159 166 178 179 184 201 201 212 218 221 225 233 234 246 252 253 272 276 301 311 312 319 332 343 368 374 391 392 406 428 433 461 468 504 520 547 553 561 609 651 682 752 769 786 791 857 864 881 889 899 903 909 914 926 933 935 951 958 990 993 998 1006 1020 1042 1075 1083 1095 1108 1109 1120 1138 1150 1157 1184 1201 1203 1259 1271 1284 1292 1313 1316 1321 1335 1340 1341 1341 1348 1350 1354 1358 1360 1364 1401 1404 1409 1413 1416 1418 1420 1422 1423 1426 1429 1430 1434 1437 1441 1449 1452 1455 1461 1466 1497 1547 2649 2872 2879 2885 2895 2898 2929 2932 2933 2938 2941 2943 2951 2959 2963 2970 2993 2994 2998 2999 2999 3000 3004 3006 3011 3013 3024 3030 3037 3060 3064 3067 3069", "structure_Å": "Ni1 0.00 0.00 0.75; C2 -1.12 3.28 2.52; H3 -1.82 2.59 2.04; H4 -1.41 4.30 2.25; H5 -1.21 3.19 3.62; C6 0.31 3.03 2.11; C7 1.28 4.06 2.66; H8 0.99 5.06 2.31; H9 2.31 3.87 2.34; H10 1.25 4.08 3.77; N11 0.79 1.72 1.87; C12 1.96 1.33 2.55; C13 1.78 1.31 4.05; H14 1.00 2.00 4.36; H15 1.47 0.30 4.37; H16 2.71 1.56 4.59; N17 3.03 0.91 1.93; C18 4.20 0.30 2.64; H19 4.80 -0.11 1.81; C20 5.08 1.36 3.30; H21 4.63 1.83 4.18; H22 6.03 0.89 3.61; H23 5.32 2.15 2.57; C24 3.86 -0.91 3.51; H25 3.14 -1.56 3.00; H26 4.78 -1.49 3.67; H27 3.46 -0.65 4.50; C28 -0.34 -2.32 3.14; H29 -0.50 -2.96 4.01; H30 0.49 -2.75 2.54; H31 0.00 -1.33 3.48; C32 -1.53 -2.18 2.23; N33 -1.66 -0.92 1.60; C34 -2.54 -0.02 2.45; H35 -2.69 0.87 1.82; C36 -3.92 -0.59 2.79; H37 -3.85 -1.42 3.51; H38 -4.46 -0.95 1.91; H39 -4.52 0.21 3.25; C40 -1.87 0.40 3.77; H41 -1.84 -0.44 4.48; H42 -2.46 1.20 4.24; H43 -0.85 0.77 3.60; N44 -2.38 -3.14 1.97; C45 -2.33 -4.34 2.85; H46 -2.19 -3.97 3.88; C47 -3.67 -5.08 2.83; H48 -3.69 -5.82 3.64; H49 -4.51 -4.38 2.97; H50 -3.82 -5.61 1.88; C51 -1.18 -5.28 2.51; H52 -1.36 -5.73 1.49; H53 -1.17 -6.16 3.18; H54 -0.19 -4.81 2.56; Ni(s) 1.26 1.00 -1.42; Si(s) 2.13 -0.97 -0.58; Si(s) -1.02 1.04 -0.84; Ni(s) -2.11 -0.97 -0.29; Ni(s) 0.45 2.71 0.16; Ni(s) 3.32 0.94 0.04; Ni(s) -3.38 -3.14 0.20"}}, "run_times": ["a search for a fragment's poses with the learned potential PET-MAD (162 atoms): 2,149 s on 16 vCPUs (Intel Xeon).", "a search for a step's saddles with the learned potential PET-MAD (162 atoms): 4,322 s on 16 vCPUs (Intel Xeon).", "rev-vdW-DF2 search for a saddle and its ends in our DFT code, with the learned potential PET-MAD choosing the steps, 2 runs (162 atoms): 1,630 to 2,034 s each on 16 vCPUs (AMD EPYC, Intel Xeon).", "rev-vdW-DF2 relaxation of a slab in our DFT code (108 atoms): 70 s on 16 vCPUs (AMD EPYC).", "rev-vdW-DF2 single point on a slab in our DFT code, with a search for lower electronic states, 3 runs (108 to 162 atoms): 65 to 739 s each on 16 vCPUs (AMD EPYC, Intel Xeon).", "r²SCAN+rVV10 single point on a slab in our DFT code, with a search for lower electronic states, 2 runs (108 to 162 atoms): 272 to 527 s each on 16 vCPUs (AMD EPYC, Intel Xeon).", "optB88-vdW single point on a slab in our DFT code, with a search for lower electronic states, 2 runs (108 to 162 atoms): 76 to 264 s each on 16 vCPUs (AMD EPYC, Intel Xeon).", "RPBE single point on a slab in our DFT code, with a search for lower electronic states, 2 runs (108 to 162 atoms): 50 to 70 s each on 16 vCPUs (AMD EPYC).", "searches for saddles and their ends with a learned potential, and not DFT (162 atoms): 47 s on one shared H100.", "rev-vdW-DF2 force constants of an adsorbate by finite differences in our DFT code, 9 runs (162 atoms): 1,275 to 4,466 s each on 16 vCPUs (AMD EPYC, Intel Xeon)."]}